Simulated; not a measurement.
{"formula": "BaBi2Ta2O9", "space_group": "I4/mmm", "property": "Bader charges", "method": {"name": "r²SCAN, with Bader's analysis of the density", "program": "our DFT code", "known_error": "In our tests on over 100 crystals, our DFT code's and VASP's mean charges of an element differed by 0.01 e in the median, and by about 0.3 e at most, in perchlorates, where our DFT code's match a calculation with all the electrons."}, "notes": ["Sites are numbered by element in the order of the structure's list, and are given only where an element's atoms differ by 0.05 e or more.", "A Bader charge is not an oxidation state: in a salt it's usually smaller, and in an alloy it also counts how the atoms share the space.", "Our own script averages the atoms' charges, and gives any maximum of the density on a bond between two like atoms of a non-metal or metalloid to those atoms.", "The values leave out spin–orbit coupling.", "The remaining notes are on the crystal's structure and ground state.", "A real form can lie above another if it is made at high pressure or temperature. DFT can also misrank two forms, as r²SCAN puts rutile above anatase, and hcp Co above bcc.", "With spin–orbit coupling a gap in r²SCAN is usually too narrow, so it needn't be nearer the real one than the gap without."], "values": {"mean_charges_e": {"Ba": 1.58, "Bi": 1.99, "Ta": 3.0, "O": -1.29}, "charges_of_unlike_sites_e": {"O1": -1.4, "O2": -1.21, "O3": -1.24, "O4": -1.32}, "mean_basin_volumes_Å3": {"Ba": 19.9, "Bi": 19.0, "Ta": 9.0, "O": 12.9}}, "structure": {"cell": {"a": 3.936, "c": 24.773}, "sites": [["Ba", "2a", 0, 0, 0], ["Bi", "4e", 0, 0, 0.2013], ["Ta", "4e", 0, 0, 0.411], ["O", "2b", 0, 0, 0.5], ["O", "4d", 0, 0.5, 0.25], ["O", "4e", 0, 0, 0.3357], ["O", "8g", 0, 0.5, 0.0816]], "relaxed_in": "r²SCAN", "starting_structure": "a calculated one from the Materials Project"}, "ground_state": {"method": "r²SCAN", "program": "our DFT code", "energy_above_hull_meV_per_atom": 17, "magnetic_order": "none"}, "notes_on_the_results": {"notes": ["The remaining notes are on the crystal's structure and ground state.", "The crystal lies 17 meV per atom above another structure of this formula, one built by analogy with a form of BaBi₂Nb₂O₉, in space group Cmc2_1.", "Without spin–orbit coupling, a wide gap in r²SCAN of an oxide of Bi is typically within about 10% of the measured edge of absorption."]}, "run_times": {"this_property": ["Our DFT code, r²SCAN single point with Bader charges (14 atoms, 200 k-points): 24 s on 4 vCPUs (AMD EPYC)."]}}